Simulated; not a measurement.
{"formula": "VNCl4", "space_group": "P-1", "property": "orbital make-up of the electronic states", "method": {"name": "r²SCAN+U+rVV10 (U = 1 eV on V), with Löwdin's projections of the states", "program": "our DFT code", "known_error": "In our tests on eleven compounds of Cr to Ni, VASP's U, which acts on other orbitals than our DFT code's, gave the d states 1 to 9 points more of the valence edge, in one made the lowest empty state another band's, and moved the d states' centre up by up to 0.4 eV and the anion's p down by up to 0.6 in the five where those were compared, while another choice of orbitals often changes a share by 10 to 60% of itself."}, "notes": ["Our DFT code projects the states on free atoms' orbitals, made orthogonal by Löwdin's method, and our own script averages over energy, so counts and shares are approximate.", "A shell's centre is the mean energy of the middle 80% of its filled states, over all its element's atoms, and its marks are the means around their 10% and 90% points. Its count includes its share of the bonds, so a formally empty shell has one too.", "What a shell has below the lowest energy that is counted, as in the 2s bands of N, O and F, is left out, so its count can be short.", "Energies are from the valence-band top, and states are counted down to −12 eV. A shell may have gaps between its marks, so its centre is a mean and needn't be a level. Weight in a distant band can pull a mark far out, and the centre too.", "The U lowers the filled states of the shell that it acts on and raises the empty ones, so these figures depend on its size.", "The shares of the highest filled and the lowest empty state are means over any states that are degenerate with them. Those within 0.3 eV can differ, since a flatter band nearby can outweigh that state.", "The rest of the states lies in shells that aren't named, such as most elements' outer s, or in no orbital, as between the atoms. Most metals' empty p shells aren't projected on, so their neighbours' counts and shares take in part of that weight.", "The remaining notes are on the crystal's structure and ground state.", "In our tests on five chlorides and bromides, the gap in r²SCAN with a U was up to 1.5 eV too narrow."], "values": {"filled_shells": {"V 3d": {"electrons_per_atom": 3.3, "centre_eV": -2.61, "lower_mark_eV": -5.5, "upper_mark_eV": -0.5}, "N 2p": {"electrons_per_atom": 3.4, "centre_eV": -4.11, "lower_mark_eV": -6.4, "upper_mark_eV": -0.5}, "Cl 3p": {"electrons_per_atom": 5.1, "centre_eV": -2.55, "lower_mark_eV": -4.8, "upper_mark_eV": -0.7}}, "shares_within_0.3_eV_of_the_valence_band_top_percent": {"Cl 3p": 64, "N 2p": 19, "V 3d": 16, "the rest": 1}, "shares_within_0.3_eV_of_the_conduction_band_bottom_percent": {"V 3d": 81, "Cl 3p": 18, "the rest": 1}, "shares_of_the_highest_filled_state_percent": {"Cl 3p": 67, "N 2p": 19, "V 3d": 13, "the rest": 1}, "shares_of_the_lowest_empty_state_percent": {"V 3d": 85, "Cl 3p": 13, "the rest": 2}}, "structure": {"cell": {"a": 5.886, "b": 7.061, "c": 7.564, "alpha": 108.3, "beta": 95.29, "gamma": 112.06}, "sites": [["V", "2i", 0.2348, -0.0012, 0.3457], ["N", "2i", 0.4085, 0.148, 0.2408], ["Cl", "2i", 0.0181, 0.2058, 0.4471], ["Cl", "2i", 0.0571, 0.2681, 0.909], ["Cl", "2i", 0.4008, 0.6924, 0.8404], ["Cl", "2i", 0.4529, 0.7742, 0.3443]], "relaxed_in": "r²SCAN+U+rVV10 (U = 1 eV on V)", "starting_structure": "a calculated one from the Materials Project"}, "ground_state": {"method": "r²SCAN+U+rVV10", "program": "our DFT code", "energy_above_hull_meV_per_atom": 329, "magnetic_order": "none"}, "run_times": {"this_property": ["Our DFT code, r²SCAN+U+rVV10 single point with density of states (12 atoms, 80 k-points, 792-point k-mesh for the density of states): 44 s on 16 vCPUs (AMD EPYC)."]}}